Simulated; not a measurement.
{"formula": "Pr3OsO7", "space_group": "Cmcm", "property": "relaxed structure and formation energy", "method": {"name": "r²SCAN", "program": "our DFT code", "known_error": "On compounds of trivalent lanthanides with 4f in the core in our tests, it missed measured volumes by 1.5% and five formation enthalpies by 0.1 eV per atom on average. Its competing phases and elements may have used any of our builds. Put on one zero, their energies agreed within 0.13 meV per atom in nine of ten, but about one magnetic run in fifty ended in another state."}, "notes": ["The values with spin–orbit coupling rest on a further run, with no atom moved and the spins started along c. All the others leave it out.", "The hull is built from a list of measured and predicted phases of these elements, in the same method. Most of those were relaxed by a learned potential and then loosely by DFT, which in a few left the potential's cell as it was.", "A label such as Pr1 counts that element's sites, in the structure's order.", "The formation energy is relative to double hcp Pr, hcp Os and O₂ molecules.", "Pr is calculated as trivalent, with its 4f electrons held in the core, so their moment and levels are left out. Its PAW file is pslibrary's, regenerated with an added f projector that was set by agreement with VASP.", "Holding 4f in the core leaves false steps in formation energy from one lanthanide to the next. In our tests against measurement, and relative to La₂O₃, the sesquioxides in plain r²SCAN are bound too weakly by 0.4 eV for each Pr, 0.25 for Nd and 0.1 for Sm, and too strongly by up to 0.1 for Tb to Er and 0.2 for Tm. Gd's and Lu's, with 4f in the valence, are 0.15 and 0.2 too weak on that scale. The steps are smaller in alloys. The energy above the hull mostly cancels these steps. A frozen 4f shell overstates the lanthanides' contraction. In our r²SCAN tests against measured cells, insulators' volumes were typically 2% too large with Pr or Nd and 1 to 2% too small with Dy to Tm, against 0.5% too large with Y, La or Lu. Pr's filled 4f level can really lie above the anions' bands, and narrow the gap greatly. Pr₂O₃'s measured optical gap is 3.9 eV (quoted by Boust et al., arXiv:2110.00400), while in our test HSE06 gave 5.3 with Pr's 4f shell frozen.", "Its gap is called direct or indirect in the zone of the magnetic cell, which is twice as large as the crystal's primitive cell and folds its bands.", "With spin–orbit coupling a gap in r²SCAN is usually too narrow, so it needn't be nearer the real one than the gap without.", "Its values with spin–orbit coupling are our DFT code's without it, plus the changes that VASP finds in r²SCAN, since our DFT code can't add it with our PAW files that hold 4f electrons in the core.", "The magnetic orders were compared without spin–orbit coupling, which is strong on Os, and can change which is lowest.", "r²SCAN can choose the wrong magnetic order, or give one to a crystal that really has none."], "caution": "Some of these results are doubtful; see the notes after them.", "structure": {"cell": {"a": 11.078, "b": 7.501, "c": 7.592}, "sites": [["Pr", "4a", 0, 0, 0], ["Pr", "8g", 0.2229, 0.3078, 0.25], ["Os", "4b", 0, 0.5, 0], ["O", "4c", 0, 0.4271, 0.25], ["O", "8g", 0.1313, 0.0282, 0.25], ["O", "16h", 0.124, 0.3157, 0.5381]], "relaxed_in": "r²SCAN", "before_relaxation": {"source": "a calculated one from the Materials Project", "space_group": "Cmcm", "cell": {"a": 11.077, "b": 7.475, "c": 7.6}, "sites": [["Pr", "4a", 0, 0, 0], ["Pr", "8g", 0.2221, 0.3087, 0.25], ["Os", "4b", 0, 0.5, 0], ["O", "4c", 0, 0.4176, 0.25], ["O", "8g", 0.1311, 0.0284, 0.25], ["O", "16h", 0.1247, 0.3155, 0.5402]]}}, "values": {"formation_energy_eV_per_atom": -2.886, "energy_above_hull_meV_per_atom": 0, "band_gap_eV": 1.24, "gap_is_direct": false, "least_direct_gap_eV": 1.25, "density_g_per_cm3": 7.63, "volume_Å3_per_atom": 14.34, "magnetic_order_without_4f_moments": "antiferromagnetic", "kind_of_order_is_decided_in_this_method": true, "net_moment_without_4f_moments_μB_per_formula_unit": 0.0, "formation_energy_with_spin_orbit_eV_per_atom": -2.878, "band_gap_with_spin_orbit_eV": 0.91, "dimensions_of_bonding": 3, "is_polar": false, "nearest_neighbours_Å": {"Os–O": 1.97, "Pr–O": 2.31}, "neighbours": {"Pr1": "8 O (4 at 2.40 and 4 at 2.75 Å) [PrO₈ cube]", "Pr2": "7 O at 2.31 to 2.63 Å [distorted PrO₇ pentagonal bipyramid; 2 more O at 3.43 Å]", "Os": "6 O (4 at 1.97 and 2 at 1.98 Å) [OsO₆ octahedron, angles 87 to 93°]", "O1": "2 Os at 1.98 Å (148° apart) and 2 Pr at 2.63 Å", "O2": "4 Pr (1 at 2.31, 1 at 2.33 and 2 at 2.40 Å)", "O3": "1 Os at 1.97 Å and 3 Pr (1 at 2.45, 1 at 2.51 and 1 at 2.75 Å)"}, "shortest_distances_of_other_pairs_Å": {"Pr–Os": 3.43, "Pr–Pr": 3.8, "Os–Os": 3.8}, "lowest_mixture_of_other_formulas": [{"formula": "Pr2OsO5", "space_group": "I4/m", "share_of_atoms": 0.485, "formation_energy_eV_per_atom": -2.747, "structure_is_by_analogy": true}, {"formula": "Pr3OsO8", "space_group": "P2_1/c", "share_of_atoms": 0.364, "formation_energy_eV_per_atom": -2.736, "structure_is_by_analogy": true}, {"formula": "Pr2O3", "space_group": "Ia-3", "share_of_atoms": 0.151, "formation_energy_eV_per_atom": -3.548, "structure_is_from": "the Materials Project"}], "energy_above_that_mixture_meV_per_atom": -22}, "notes_on_the_results": {"notes": ["A learned potential took the relaxation's first steps, and DFT finished it. Its relaxation looked for no distortion of lower symmetry, except any that an order of spins or orbitals brings. A separate calculation of its harmonic phonons, in the same method, gave an imaginary mode. That may mean that the crystal would distort at 0 K, but in a metal or a magnet it can also be only an error of that calculation. These values are for the structure as given.", "Through its 8 O, Pr1 shares edges with 10 Pr and 2 Os. Through its 7 O, Pr2 shares edges with 6 Pr and 2 Os, and corners with 3 Pr and 2 Os. Through its 6 O, Os shares edges with 6 Pr, and corners with 4 Pr and 2 Os (Os–O–Os 148°).", "Another structure of this formula, one built by analogy with a form of Pr₃MoO₇, in space group Pnma, lies 1 meV per atom below the crystal, which counts as a tie, and has nearly the same volume.", "The relaxed crystal is itself among the listed phases, one from the Materials Project, and the Materials Project or the COD lists a sample in its space group.", "In VASP's r²SCAN, the gap with spin–orbit coupling is 0.97 eV, against 1.29 eV without it. Its band edges weren't searched for again with spin–orbit coupling, so its gap with that may be too wide.", "Without a U, the gap in r²SCAN of a compound with moments on an open d shell can be several times too narrow."]}, "run_times": {"relaxation_and_ground_state": ["The learned potential PET-OMat, first guess at the structure, which DFT may not use (22 atoms): 11 s on 4 vCPUs (Intel Xeon).", "Our DFT code, r²SCAN single point, 3 runs (22 atoms): from 14 s (60 k-points, light settings) to 44 s (60 k-points, spin-polarised, light settings) on 4 vCPUs (AMD EPYC), summing to 80 s.", "Our DFT code, r²SCAN single point, 12 runs (spin-polarised): from 9 s (22 atoms, 72 k-points, light settings) to 49 s (44 atoms, 75 k-points) on 16 vCPUs (AMD EPYC), summing to 4.9 min.", "Our DFT code, r²SCAN relaxation, 3 runs (spin-polarised): from 16 s (22 atoms, 60 k-points, 5 steps) to 83 s (44 atoms, 18 k-points, 8 steps) on 16 vCPUs (AMD EPYC), summing to 2.0 min.", "Our DFT code, r²SCAN single point with band energies, 3 runs (44 atoms, 75 k-points, spin-polarised): from 37 s (bands at 10 k-points) to 93 s (bands at 67 k-points) on 16 vCPUs (AMD EPYC), summing to 3.0 min."]}}